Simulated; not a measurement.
{"molecule": "Sb(CF3)3", "what": "The cross section and rate for the ionisation of tris(trifluoromethyl)antimony by electrons, with its polarisability, in the gas", "formula": "C3F9Sb", "ligands": {"CF3": "trifluoromethyl"}, "about": "Each species is calculated as one molecule in vacuum, in its lowest form found. Molecules are chosen to fill series, and some have never been made.", "series": ["The ions of M(CF3)3, in the gas", "The ions of SbX3, in the gas", "The ions of SbH₃₋ₙ(CF3)ₙ, in the gas", "The ions of Sb(CF3)ₙ, in the gas", "The ions of Sb(CF3)₃₋ₙClₙ, in the gas"], "method": {"structure": "The lowest form found of the neutral, a singlet, from starts that the learned potential OrbMol-v2 proposed. It was relaxed in ωB97X-D3(BJ), in PySCF.", "cross_section": "The binary-encounter-Bethe (BEB) model of Kim and Rudd (Phys. Rev. A 50, 3954), a formula with no fitted constant, on the binding and kinetic energies of Hartree–Fock orbitals from PySCF 2.15.1. Those are in def2-TZVP. The level with the largest share (93%) of the orbital that ωB97X-D3(BJ)'s ion lacks is moved to ωB97M-V's vertical ionisation energy, as is any that lies above that, and the others keep Hartree–Fock's energies, which are often too deep. The rates depend strongly on those levels, so they're rougher than the peak. It's the total over all the ions that a collision gives, but leaves out excitation followed by autoionisation. Orbitals of like energies are listed together. Atoms beyond Ne have that basis uncontracted, and SBKJC core potentials, after Huo and Kim (Chem. Phys. Lett. 319, 576). Ionisation from those cores is left out.", "on_G₀W₀'s_levels": "The same sum, on ωB97X-D3(BJ)'s orbitals in that basis, with their binding energies from PySCF's G₀W₀ (density-fitted, by analytic continuation), and with no level moved. Each estimates a band of the photoelectron spectrum, without spin–orbit coupling, though beyond about 20 eV a real band often breaks up into satellites. Levels that DFT puts deeper than 40 eV only keep DFT's energies, and are marked so. A level's make-up is Löwdin's, in the free atoms' orbitals.", "dipole_and_polarisability": "ωB97M-V without its VV10 term, in PySCF, with all electrons in x2c-TZVPPall and diffuse functions. The polarisability is the electronic part alone, from the dipole in small static fields."}, "checks_against_measurements": ["On 13 measured peak cross sections of main-group molecules (etchants, CO2 and halides of Si, Ga, Ge and Sn), BEB on Hartree–Fock's levels is off by a mean of 1.54 Å² (20.6%), and it misses the limits that were set beforehand (20% in values, 50% in their differences, and 85% of those with the right sign). Its mean signed error is -9.8%, and its largest is 3.71 Å². Its differences between related molecules are 38% off, and 10 of the 11 that are clearly not zero have the right sign. On those 13, BEB on G₀W₀'s levels is off by 22.7%, and misses the limits too. On 7 more (alcohols, oxides of nitrogen and C2H2), which are too few to judge, the two are off by 12.5% and 20.6%, or 16.1% and 19.5% with a rough value for SiMe4.", "The rates, and the cross sections away from the peak, aren't checked.", "On 240 measured photoelectron bands up to 20 eV, of 50 small closed-shell molecules with no metal (matched in order), G₀W₀ is off by a mean of 0.24 eV (1.6%) and at most 1.0 eV, which passes the limit of 3% that was set beforehand. On 58 measured first bands of closed shells, many with heavy atoms, G₀W₀ is off by a mean of 0.15 eV (1.3%) and at most 0.5 eV, which passes the limit of 3% that was set beforehand. Radicals' aren't checked.", "On 16 measured polarisabilities (of hydrides, halides, three metallocenes and OsO4), ωB97M-V is off by a mean of 0.31 Å³ (3.6%), which passes the limit of 6% that was set beforehand, as do its trends. It had no case like this one, so this counts as unchecked."], "vertical_ionisation_energy_eV": {"ωB97M-V": 10.78, "PBE0-D3(BJ)": 10.63, "r²SCAN-D4": 10.41, "B2GP-PLYP-D3(BJ)": 10.83}, "Hartree–Fock_orbitals_[binding_eV,kinetic_eV,electrons]": [[11.6, 27.2, 2, "moved to the ionisation energy"], [13.6, 57.0, 4], [18.3, 93.5, 12], [18.7, 78.2, 2], [18.7, 90.0, 4], [18.9, 69.9, 2], [19.8, 84.8, 12], [22.3, 67.9, 4], [22.8, 74.8, 12], [24.2, 51.0, 2], [26.7, 79.8, 4], [27.4, 64.9, 2], [44.9, 105.3, 12], [47.4, 91.8, 6], [313.6, 436.5, 6], [717.2, 1013.4, 18]], "BEB_cross_section_Å²": {"12 eV": 0.148, "15 eV": 0.633, "20 eV": 1.79, "30 eV": 6.08, "50 eV": 11.5, "70 eV": 13.9, "100 eV": 15.1, "200 eV": 14.0, "500 eV": 9.36, "1000 eV": 5.99}, "its_peak": {"eV": 116, "Å²": 15.2}, "BEB_rate_coefficient_for_Maxwellian_electrons_m³_per_s": {"kT = 2 eV": {"value": 9.6e-17, "with_the_methods'_highest_and_lowest_ionisation_energies": [9.4e-17, 1.2e-16]}, "kT = 3 eV": {"value": 9.5e-16, "with_the_methods'_highest_and_lowest_ionisation_energies": [9.4e-16, 1.1e-15]}, "kT = 5 eV": {"value": 8.2e-15, "with_the_methods'_highest_and_lowest_ionisation_energies": [8.1e-15, 8.6e-15]}, "kT = 10 eV": {"value": 6e-14, "with_the_methods'_highest_and_lowest_ionisation_energies": [6e-14, 6.2e-14]}}, "on_G₀W₀'s_levels": {"G₀W₀_levels_[binding_eV,kinetic_eV,electrons,make-up]": [[11.0, 33.9, 2, "53% Sb 5p"], [12.3, 63.2, 4, "46% F 2p, 22% Sb 5p"], [15.6, 96.6, 6, "100% F 2p"], [16.1, 92.5, 10, "99% F 2p"], [16.4, 88.8, 2, "97% F 2p"], [17.1, 72.8, 4, "83% F 2p"], [17.2, 85.4, 10, "99% F 2p"], [19.6, 62.6, 4, "63% F 2p, 27% C 2p"], [20.5, 76.6, 12, "74% F 2p"], [21.6, 52.8, 2, "47% F 2p, 28% C 2p"], [23.7, 83.6, 4, "56% F 2p, 21% F 2s"], [23.8, 58.7, 2, "32% F 2p, 21% C 2s"], [38.5, 105.7, 12, "82% F 2s"], [40.9, 90.1, 6, "69% F 2s"], [286.9, 436.0, 6, "100% C 1s", "DFT's"], [675.3, 1012.8, 18, "100% F 1s", "DFT's"]], "BEB_cross_section_Å²": {"12 eV": 0.0968, "15 eV": 0.686, "20 eV": 2.82, "30 eV": 8.35, "50 eV": 14.5, "70 eV": 17.1, "100 eV": 18.3, "200 eV": 16.6, "500 eV": 10.9, "1000 eV": 6.95}, "its_peak": {"eV": 110, "Å²": 18.3}, "BEB_rate_coefficient_for_Maxwellian_electrons_m³_per_s": {"kT = 2 eV": 1.1e-16, "kT = 3 eV": 1.2e-15, "kT = 5 eV": 1.1e-14, "kT = 10 eV": 8.1e-14}, "agreement": "Its first level, at 11.04 eV, is 2% above ωB97M-V's vertical ionisation energy without its spin–orbit shift. Its peak is 20% above that on Hartree–Fock's levels, and its rate at kT = 3 eV is 30% above theirs."}, "in_ωB97M-V": {"dipole_moment_D": 2.47, "mean_polarisability_Å³": 13.0}, "atoms_in_ωB97X-D3(BJ)_Å": "Sb 0.000 0.000 0.000; F -2.671 1.105 -0.520; C -2.184 -0.121 -0.230; F -2.610 -0.967 -1.177; F -2.732 -0.510 0.941; F -0.435 -2.896 0.228; C 0.293 -2.100 -0.585; F 1.593 -2.431 -0.421; F -0.041 -2.389 -1.849; F 0.256 2.084 -2.054; C 0.301 0.734 -2.051; F 1.529 0.367 -2.478; F -0.593 0.297 -2.948", "run_times": ["ωB97X-D3(BJ) relaxations of a neutral species, with its vibrations, and its single points in four functionals and with spin–orbit coupling, and its ions at that structure, its Hartree–Fock orbitals and its dipole in small fields, in PySCF (13 atoms): 962 s on 16 vCPUs (Intel Xeon).", "ωB97X-D3(BJ) single points of a neutral and its cation, with the neutral's Hartree–Fock orbitals and G0W0 levels, in PySCF (13 atoms): 246 s on 16 vCPUs (Intel Xeon)."]}